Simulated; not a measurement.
{"formula": "Mn2FeI6", "space_group": "C2/m", "property": "magnetic ordering temperature, exchange couplings and magnons", "method": {"name": "r²SCAN+U+rVV10 (U = 1.7 eV on Mn and 2.5 eV on Fe) fit to collinear orders' energies, with a classical Monte Carlo", "program": "The DFT code and UppASD 6.0.2", "known_error": "On oxides and fluorides with a U it was mostly too low, and came within a quarter of the measured ordering temperature for 7 of 9 in our first test but only 1 of 11 in a second, where it gave 0.1 to 2 times the measured one, and it was far too high for a ferromagnetic iodide."}, "notes": ["These values belong to the calculated collinear order, which may well not be the real one, and another order would have others.", "The couplings are from the energies of collinear orders, with the relaxed crystal held. 34 runs were made, in cells of up to 36 atoms. The k-meshes have 8 to 18 points.", "The Curie–Weiss temperature is much rougher than an ordering temperature, and can have the wrong sign where couplings compete.", "A coupling's neighbours are the number of such pairs that an atom of its first site has, on average.", "With a U the couplings and magnons may still be too strong. Classical spins order too low, which can hide that in the temperature.", "The values leave out spin–orbit coupling.", "The remaining notes are on the crystal's structure and ground state.", "In our tests on five chlorides and bromides, the gap in r²SCAN with a U was up to 1.5 eV too narrow.", "With spin–orbit coupling a gap in r²SCAN+U+rVV10 is usually too narrow, so it needn't be nearer the real one than the gap without.", "r²SCAN+U+rVV10 can choose the wrong magnetic order, or give one to a crystal that really has none.", "With a U, an order of the d orbitals can distort a crystal far more than it really does."], "caution": "Some of these results are doubtful; see the notes after them.", "structure": {"cell": {"a": 7.095, "b": 12.411, "c": 6.83, "beta": 90.18}, "sites": [["Mn", "4g", 0, 0.3314, 0], ["Fe", "2a", 0, 0, 0], ["I", "4i", 0.327, 0, 0.2406], ["I", "8j", 0.1644, 0.1647, 0.7571]], "relaxed_in": "r²SCAN+U+rVV10 (U = 1.7 eV on Mn and 2.5 eV on Fe)", "starting_structure": "a calculated one from the Alexandria database"}, "values": {"neel_temperature_K": null, "mean_field_temperature_K": null, "curie_weiss_temperature_K": -4.0, "model_keeps_the_order": null, "magnon_bandwidth_meV": null, "mean_spins_with_what_they_induce_μB": {"Mn": 5.0, "Fe": 4.0}, "chief_couplings": [{"pair": "Mn–Mn", "distance_Å": 4.08, "neighbours": 2, "spins": "opposed", "J_meV": 0.9}, {"pair": "Mn–Mn", "distance_Å": 4.18, "neighbours": 1, "spins": "parallel", "J_meV": 0.32}, {"pair": "Mn–Mn", "distance_Å": 6.83, "neighbours": 2, "spins": "opposed", "J_meV": -0.15}, {"pair": "Mn–Mn", "distance_Å": 7.97, "neighbours": 2, "spins": "parallel", "J_meV": -0.15}, {"pair": "Mn–Mn", "distance_Å": 8.01, "neighbours": 2, "spins": "opposed", "J_meV": -0.21}, {"pair": "Mn–Mn", "distance_Å": 8.24, "neighbours": 2, "spins": "parallel", "J_meV": -0.5}, {"pair": "Mn–Fe", "distance_Å": 4.12, "neighbours": 2, "spins": "parallel", "J_meV": 0.73}, {"pair": "Mn–Fe", "distance_Å": 4.12, "neighbours": 1, "spins": "opposed", "J_meV": -0.42}, {"pair": "Mn–Fe", "distance_Å": 7.97, "neighbours": 2, "spins": "opposed", "J_meV": -0.15}, {"pair": "Mn–Fe", "distance_Å": 7.97, "neighbours": 2, "spins": "parallel", "J_meV": -0.11}, {"pair": "Mn–Fe", "distance_Å": 8.2, "neighbours": 2, "spins": "opposed", "J_meV": -0.51}, {"pair": "Mn–Fe", "distance_Å": 8.3, "neighbours": 1, "spins": "opposed", "J_meV": -0.26}, {"pair": "Fe–Fe", "distance_Å": 7.15, "neighbours": 4, "spins": "opposed", "J_meV": -0.21}]}, "ground_state": {"method": "r²SCAN+U+rVV10", "program": "dft", "energy_above_hull_meV_per_atom": 1, "magnetic_order": "antiferromagnetic"}, "notes_on_the_results": {"notes": ["Those differ slightly, which adds to the error of any difference between the runs, and can by itself fail a check.", "They are fitted to E = −Σ J e·e over pairs of unit vectors, so a positive J favours parallel spins. There are 20 couplings, out to 8.3 Å, which take in those of longer bonds. Of the couplings, 7 are too small to tell from none, and taken as none. The fit misses the energies by 0.21 meV per spin, where those energies span 4.4 meV per spin. So large a misfit could hide weak couplings that matter, so the results are rough.", "All of one atom's couplings add up to: Mn +1.16, Fe +7.28 meV. In such a sum each counts as positive where it favours this order. In the model, parallel spins lie 2.2 meV per spin above this order, with the structure held.", "Cooled in UppASD, the model ends in a spiral or canted state, 0.20 meV per spin below this order. That gain is 11.1% of the cooled state's energy. In that state the Mn–Mn pairs at 4.08 Å that are opposed in this order have a mean cosine of −0.10, and the Mn–Mn pairs at 8.24 Å that are parallel in this order have a mean cosine of +0.10. The gain is under twice what the fit misses its own energies by, so it doesn't show which state is really lower.", "In a classical Monte Carlo (UppASD) the cooled state orders at 10 K, against 16 K in mean field. Since that state isn't the collinear order that was calculated, neither of its temperatures is given as a value.", "With the same couplings, quantum spins that all had one S would have mean-field and Curie–Weiss temperatures (S + 1)/S times as large as these classical ones. But the model's moments differ in size, and if the real spins do too, no such factor holds.", "The remaining notes are on the crystal's structure and ground state.", "The crystal's structure is within 0.1 Å of space group P-31m.", "The crystal's relaxation began in space group P-31m with 9 atoms in the primitive cell, and didn't keep that symmetry.", "The ground state's band edges weren't searched for again with spin–orbit coupling, so its gap with that may be too wide."]}, "run_times": {"this_property": ["r²SCAN+U+rVV10 single point, 31 runs (spin-polarised): from 23 s (36 atoms, 8 k-points) to 8.1 min (36 atoms, 12 k-points) on 16 vCPUs, summing to 65 min.", "r²SCAN+U+rVV10 single point, 3 runs (spin-polarised): from 89 s to 2.1 min (both of those: 18 atoms, 18 k-points) on 16 vCPUs (Intel Xeon), summing to 5.5 min.", "UppASD, classical Heisenberg Monte Carlo temperature scan with the model's ground state (6 spins and 66 couplings per cell, supercells of some thousands of spins): 43 s on 16 vCPUs (AMD EPYC).", "Together these used 19 vCPU-hours."]}}